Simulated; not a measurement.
{"formula": "Sc2RuPt", "space_group": "P4/mmm", "property": "optical response and colour of a metal", "method": {"name": "r²SCAN", "program": "dft", "known_error": "In our tests on 21 metals, its reflectance near 633 nm missed the measured one by 4 percentage points in the median, but by 19 to 28 in copper, TiN and AuAl₂, and in an earlier test by 38 in VN."}, "notes": ["The spectrum is that of independent particles, without local fields or spin–orbit coupling. The free electrons' damping isn't calculated, but taken as 0.1 eV. The transitions between bands are smeared by 0.1 eV, and their lifetimes, which would smooth peaks and dips, are left out.", "A reflectance is a flat surface's at normal incidence, and the colour is that of its mirror reflection in daylight. They and ε are means over polarisations. The film is free-standing and has that mean ε, and the sunlight is AM1.5G. The sphere is far smaller than the wavelength, and a value for a range is a mean over photon energy. The dip is the lowest clear local minimum from 390 to 750 nm, and its place is only rough.", "The lowest plasmon is taken as the first energy at which ε₁ rises through zero with an ε₂ under 2, or under 5 if that zero is sharp. The strongest peak of energy loss can lie far higher. Over 8 eV ε₁ often grazes zero, so the plasmon can be many eV wide, and another zero could have counted. Its energy hasn't been tested against measurement."], "caution": "The crystal's structure or ground state is in some doubt; see the notes after the results.", "values": {"unscreened_plasma_energy_of_free_electrons_eV": 4.76, "least_unscreened_plasma_energy_over_polarisations_eV": 4.15, "polarisation_of_plasmon_and_onset": "along c", "lowest_plasmon_eV": 11.93, "interband_onset_eV": null, "reflectance_percent": {"450 nm": 39, "550 nm": 42, "633 nm": 54, "650 nm": 56}, "permittivity_at_633_nm": {"ε1": -4.0, "ε2": 12}, "dip_in_reflectance": {"wavelength_nm": 460, "reflectance_percent": 39}, "interband_ε2": {"0.5 eV": 51, "0.75 eV": 59, "1 eV": 46, "1.25 eV": 28, "1.5 eV": 22, "2 eV": 12, "3 eV": 13, "5 eV": 12}, "plasmonic_quality_−ε1/ε2_at_633_nm": 0.32, "colour_CIELAB": {"L*": 72, "a*": 6, "b*": 5, "C*": 8}, "sunlight_absorbed_by_an_opaque_piece_percent": 41, "daylight_through_a_10_nm_film_percent": 37, "width_of_hyperbolic_range_eV": 0.0, "absorption_of_a_small_sphere_in_water_um2_per_um3": {"400 to 700 nm": 18, "700 to 1350 nm": 5.4}, "mean_interband_ε2_from_800_to_2500_nm": 41}, "structure": {"cell": {"a": 4.512, "c": 3.308}, "sites": [["Sc", "2e", 0, 0.5, 0.5], ["Ru", "1a", 0, 0, 0], ["Pt", "1c", 0.5, 0.5, 0]], "relaxed_in": "r²SCAN", "starting_structure": "a calculated one from the Open Quantum Materials Database"}, "ground_state": {"method": "r²SCAN", "program": "dft", "energy_above_hull_meV_per_atom": 11, "magnetic_order": "none"}, "notes_on_the_results": {"notes": ["The free electrons' plasma energy is 4.76 eV (4.2 across c and 5.8 along c). The plasmon is given for light polarised along c, where the crystal conducts best. That polarisation's ε₁ first rises through zero at 2.54 eV, but with an ε₂ of 11 that is too damped to count as a plasmon. The lowest zero that is sharp, or has little loss, is the plasmon at 11.93 eV.", "Up to 8 eV, the mean ε₂ of the transitions between bands has a local peak of 15 at 3.6 eV. For light polarised along c, the ε₂ of the transitions between bands is already over 1 at 0.3 eV, the lowest energy that is looked at, so no onset is given. A clear window, in which it stays under 1 just above the plasmon, is looked for only where the plasmon lies under 5 eV.", "At 633 nm, depending on the polarisation, it reflects 55% across c and 52% along c, a contrast of 3 points.", "Between 0.5 and 5 eV, a small sphere of it in water absorbs with its most prominent peak at 2.11 eV, where its cross-section for each volume is 21 μm² per μm³ and ε is −1.2 + 9.1i for the polarisation that absorbs most. By 5 eV that cross-section has risen further, to 45. The sphere's plasmon needs ε₁ near −3.5 and a small ε₂.", "From 2.16 eV to 2.54 eV, ε₁ is negative for one polarisation and positive for another, and that is the widest of several such stretches. But to count as hyperbolic it has to be larger in size than ε₂ in both, and no such range is 0.05 eV wide. Within that stretch it comes nearest at 2.20 eV, where ε is 1.3 + 9.2i across c and −1.8 + 14i along c.", "The remaining notes are on the crystal's structure and ground state.", "The crystal lies 11 meV per atom above another structure of this formula, one from Alexandria in space group P4/mmm too but with its atoms arranged differently."]}, "run_times": {"this_property": ["r²SCAN single point with independent-particle optics (4 atoms, 882 k-points, 441-point k-mesh for the optics, 70 bands, k·p interpolation between the k-points): 21 s on 4 vCPUs (AMD EPYC)."]}}